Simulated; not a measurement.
{"material": "amorphous Si₅₂C₄₈ at 2.343 g/cm³", "family": "covalent amorphous films", "design": {"base": "Si", "second": "C", "second_percent": 48, "third": null, "third_percent": 0, "fourth": null, "fourth_percent": 0, "packing": 91}, "nominal_atomic_percent": {"C": 48.0, "Si": 52.0}, "method": "One cell of this glass, which learned potentials quenched from the melt and DFT then relaxed. One cell's values scatter about the glass's. Springs hindered gas molecules from forming while it was hot, and where there is Si they also hinder any O from bonding to C or H. The density is an input. So fast a quench leaves far more dangling bonds than a real film has, and the composition may really crystallise or unmix. VASP then calculated the cells in r²SCAN+rVV10 at one k-point, without spin. A cell counts as relaxed if no force is over 0.15 eV/Å. A learned potential proposes how the ions follow a strain or a field, and directions in which it slides are pinned. That can leave one cell's modulus a fifth too high. The moduli are Voigt's averages, an upper bound. Neighbours are counted within 0.4 Å of the sum of their covalent radii but not across four-membered rings, and their means are over the atoms other than hydrogen. The mean bond length averages each kind of bond's median, and leaves out bonds to hydrogen. The formation energy is from the elements' crystals and molecules, whose runs had their own cutoff and k-meshes, with no correction. The electrons' responses are plain r²SCAN's. The spectrum is of independent electrons on a finer mesh, with the empty bands raised by HSE06's shift. The index is at 633 nm, from ε∞ in a finite field, with that spectrum's dispersion. A defect's absorption can pull a cell's index below √ε∞.", "check_against_measurements": {"summary": "Against measurements on deposited films, at their measured densities, this method's mean error, and its root-mean-square error in a change, were: Young's modulus 15% high and 31% (9 cases, and 4 with no value); index 31% high and 76% (10 cases, and 7 with no value); dielectric constant κ 4% low and 23% (13 cases, and 1 with no value). Over amorphous materials of all sorts, they were 1% high and 2% for 50 bond lengths, and 1% high and 13% for 53 coordination numbers. The index did no better than predicting no change. No formation energy or thermal conductivity was compared.", "properties": {"Young's modulus": {"bar": "missed, with an error in a change of 31%, against a bar of 22% and 143% for predicting no change", "least_change_taken_as_resolved": "37%"}, "dielectric constant κ": {"bar": "missed, with an error in a change of 23%, against a bar of 15% and 40% for predicting no change", "least_change_taken_as_resolved": "27%"}, "mean bond length": {"bar": "missed, with an error in a change of 2.7% among films, against a bar of 2% and 22% for predicting no change", "least_change_taken_as_resolved": "4%"}, "mean coordination number": {"bar": "missed, with an error in a change of 13% (15% among films), against a bar of 10% and 69% for predicting no change", "least_change_taken_as_resolved": "17%"}}, "failed": {"refractive index": "an error in a change of 76%, against a bar of 3.5% and 18% for predicting no change"}}, "atoms_in_the_cell": {"C": 48, "Si": 52}, "density_g_per_cm3": 2.343, "youngs_modulus_gpa": 173.89, "mean_coordination": 3.68, "mean_bond_length_angstrom": 1.92, "formation_energy_ev_per_atom": 0.309, "pressure_gpa": -6.5, "bulk_modulus_gpa": 83.12, "shear_modulus_gpa": 75.517, "hse06_gap_between_levels_at_gamma_ev": 0.57, "failures": ["It gave no response to a field. Its Born charges missed their sum rule by over 0.1 e an atom, as a stalled run's can, and it is left out."], "structure_from_the_learned_potential": {"cubic_cell_side_angstrom": 11.302, "positions_angstrom": {"C": [[8.539, 6.817, 0.62], [9.579, 0.701, 0.702], [8.924, 3.765, 0.446], [8.13, 4.271, 7.17], [2.445, 10.455, 4.839], [5.463, 9.531, 5.631], [4.758, 6.165, 3.049], [0.253, 8.342, 5.096], [4.156, 9.163, 2.802], [5.31, 3.514, 4.323], [1.379, 10.707, 1.639], [7.795, 5.025, 3.119], [0.27, 2.829, 11.098], [5.53, 7.921, 0.272], [1.903, 7.467, 2.454], [6.688, 10.625, 1.5], [3.256, 1.973, 6.21], [8.62, 9.698, 5.313], [7.505, 2.03, 2.642], [9.384, 7.097, 7.006], [6.266, 5.292, 0.414], [9.566, 1.652, 5.737], [5.075, 0.604, 3.947], [1.034, 6.223, 7.324], [6.591, 6.936, 5.643], [10.2, 4.903, 9.194], [0.253, 10.941, 10.023], [10.078, 9.004, 1.36], [10.323, 2.929, 2.825], [2.608, 4.676, 4.895], [5.522, 9.307, 8.811], [7.612, 6.908, 9.06], [3.194, 7.56, 5.423], [0.034, 5.895, 0.563], [7.253, 0.233, 7.305], [8.328, 10.119, 10.014], [1.018, 0.733, 7.311], [1.538, 9.13, 7.649], [9.998, 10.24, 7.879], [10.747, 11.073, 3.537], [0.756, 3.299, 7.055], [6.987, 8.12, 3.064], [10.695, 7.858, 9.685], [1.158, 1.693, 4.434], [10.131, 8.319, 2.788], [10.806, 5.835, 4.328], [3.015, 9.421, 11.092], [9.657, 1.798, 8.808]], "Si": [[10.835, 6.762, 5.89], [2.624, 9.162, 1.644], [4.013, 4.553, 3.692], [2.764, 3.948, 1.442], [7.709, 6.143, 7.085], [1.852, 8.936, 5.814], [10.711, 10.738, 1.688], [6.383, 0.676, 2.678], [0.585, 4.677, 8.273], [1.337, 0.013, 3.464], [4.94, 7.824, 6.127], [3.519, 7.497, 3.493], [10.831, 1.849, 7.201], [0.879, 7.72, 8.413], [2.033, 0.665, 5.791], [10.594, 1.32, 10.475], [10.128, 9.651, 9.651], [6.967, 6.743, 10.852], [4.636, 2.008, 4.965], [10.63, 1.567, 4.138], [6.009, 10.237, 7.302], [8.946, 8.952, 7.044], [9.0, 3.609, 8.613], [7.053, 8.75, 4.848], [6.562, 6.358, 3.748], [8.14, 10.746, 0.448], [9.612, 4.552, 3.865], [0.225, 7.314, 3.487], [8.537, 3.323, 5.638], [10.318, 7.393, 0.221], [7.344, 8.788, 8.905], [4.589, 8.949, 10.353], [10.219, 9.454, 4.295], [10.452, 4.432, 11.027], [1.598, 5.956, 1.358], [4.985, 6.225, 1.139], [0.529, 3.149, 1.668], [8.527, 7.927, 2.07], [1.692, 10.607, 11.128], [1.847, 3.144, 5.448], [2.304, 6.023, 5.946], [9.496, 6.646, 8.846], [7.877, 5.033, 1.201], [0.55, 10.556, 8.139], [8.629, 0.166, 8.541], [4.276, 10.326, 4.301], [7.003, 3.399, 3.716], [1.829, 3.453, 10.142], [8.975, 2.318, 1.59], [8.402, 0.183, 5.924], [5.814, 9.027, 1.849], [2.158, 2.165, 7.881]]}}, "structure_relaxed_by_dft": {"cubic_cell_side_angstrom": 11.302, "positions_angstrom": {"C": [[8.517, 6.792, 0.632], [9.578, 0.687, 0.709], [8.908, 3.741, 0.405], [8.137, 4.277, 7.201], [2.443, 10.451, 4.835], [5.461, 9.562, 5.619], [4.768, 6.17, 3.051], [0.261, 8.347, 5.103], [4.15, 9.163, 2.798], [5.304, 3.528, 4.333], [1.373, 10.706, 1.642], [7.809, 5.011, 3.129], [0.289, 2.822, 11.097], [5.534, 7.932, 0.263], [1.917, 7.452, 2.463], [6.659, 10.643, 1.47], [3.254, 1.981, 6.222], [8.624, 9.71, 5.314], [7.487, 2.042, 2.613], [9.393, 7.097, 7.01], [6.27, 5.293, 0.411], [9.574, 1.651, 5.74], [5.064, 0.624, 3.928], [1.024, 6.238, 7.307], [6.592, 6.962, 5.653], [10.209, 4.906, 9.201], [0.252, 10.936, 10.023], [10.06, 8.997, 1.347], [10.335, 2.919, 2.827], [2.586, 4.685, 4.864], [5.502, 9.27, 8.765], [7.626, 6.917, 9.063], [3.213, 7.564, 5.46], [0.016, 5.885, 0.592], [7.241, 0.248, 7.305], [8.331, 10.113, 10.008], [1.021, 0.739, 7.315], [1.568, 9.142, 7.675], [10.005, 10.223, 7.87], [10.742, 11.071, 3.542], [0.748, 3.303, 7.057], [6.987, 8.134, 3.064], [10.714, 7.853, 9.702], [1.167, 1.691, 4.429], [10.129, 8.307, 2.781], [10.788, 5.843, 4.337], [2.992, 9.385, 11.092], [9.668, 1.795, 8.809]], "Si": [[10.84, 6.765, 5.895], [2.62, 9.149, 1.656], [4.023, 4.557, 3.681], [2.779, 3.908, 1.398], [7.73, 6.132, 7.092], [1.858, 8.941, 5.83], [10.698, 10.726, 1.696], [6.377, 0.696, 2.648], [0.566, 4.692, 8.252], [1.322, 0.01, 3.47], [4.961, 7.851, 6.077], [3.531, 7.5, 3.499], [10.823, 1.855, 7.21], [0.904, 7.72, 8.427], [2.029, 0.667, 5.781], [10.584, 1.316, 10.478], [10.135, 9.646, 9.652], [6.97, 6.76, 10.844], [4.646, 2.017, 4.983], [10.632, 1.57, 4.142], [5.962, 10.287, 7.284], [8.97, 8.938, 7.034], [8.948, 3.616, 8.676], [7.066, 8.773, 4.838], [6.583, 6.353, 3.742], [8.143, 10.728, 0.454], [9.614, 4.528, 3.905], [0.218, 7.299, 3.493], [8.488, 3.306, 5.645], [10.299, 7.386, 0.223], [7.351, 8.791, 8.878], [4.57, 8.942, 10.331], [10.227, 9.448, 4.296], [10.447, 4.418, 11.014], [1.573, 5.937, 1.385], [5.068, 6.267, 1.173], [0.538, 3.162, 1.666], [8.52, 7.938, 2.067], [1.646, 10.547, 11.139], [1.845, 3.145, 5.437], [2.318, 6.019, 5.952], [9.513, 6.643, 8.849], [7.891, 5.014, 1.202], [0.55, 10.559, 8.132], [8.635, 0.17, 8.543], [4.265, 10.345, 4.278], [7.026, 3.368, 3.774], [1.856, 3.472, 10.163], [8.977, 2.314, 1.589], [8.403, 0.197, 5.927], [5.811, 9.05, 1.84], [2.157, 2.178, 7.858]]}}, "run_times": ["melt and quenches on learned NEPs in LAMMPS, and an anneal on PET-MAD-S 1.6, 6 runs (100 atoms): 2,291 to 4,626 s each on 4 vCPUs (AMD EPYC, Intel Xeon).", "r²SCAN+rVV10 relaxation in VASP, 6 runs (100 atoms): 429 to 1,365 s each on 16 vCPUs (AMD EPYC).", "r²SCAN response to a field in VASP, 3 runs (100 atoms): 940 to 1,481 s each on 16 vCPUs (AMD EPYC, Intel Xeon).", "a step, with no result: 10,833 s on 16 vCPUs (AMD EPYC).", "r²SCAN+rVV10 elastic constants in VASP, 6 runs (100 atoms): 565 to 2,413 s each on 16 vCPUs (AMD EPYC, Intel Xeon).", "HSE06 levels in VASP, 4 runs (100 atoms): 91 to 1,479 s each on 16 vCPUs (AMD EPYC, Intel Xeon).", "r²SCAN optical spectrum in VASP, 4 runs (100 atoms): 304 to 652 s each on 16 vCPUs (AMD EPYC).", "r²SCAN+rVV10 force constants in VASP, 2 runs (100 atoms): 458 to 552 s each on 16 vCPUs (Intel Xeon).", "r²SCAN response to a field in VASP, with no result: 96 s on 16 vCPUs (AMD EPYC)."]}